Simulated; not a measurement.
{"formula": "Sc2RhGa5", "space_group": "I4/mmm", "property": "orbital make-up of the electronic states", "method": {"name": "r²SCAN, with Löwdin's projections of the states", "program": "our DFT code", "known_error": "In our tests on 61 crystals, our DFT code and VASP agreed within 0.05 eV on a centre and 1 point on a share nine times in ten, but another choice of orbitals often changes a share by 10 to 60% of itself, and typically moves a centre by 0.1 eV, or by 0.3 for an early metal's d and 0.7 for a metal's p."}, "notes": ["Our DFT code projects the states on free atoms' orbitals, made orthogonal by Löwdin's method, and our own script averages over energy, so counts and shares are approximate.", "A shell's centre is the mean energy of the middle 80% of its filled states, over all its element's atoms, and its marks are the means around their 10% and 90% points. Its count includes its share of the bonds, so a formally empty shell has one too.", "Energies are from the Fermi level, and states are counted down to −12 eV, or −17 for Sc 3d, Ga 4s and Ga 4p. A shell may have gaps between its marks, so its centre is a mean and needn't be a level. Weight in a distant band can pull a mark far out, and the centre too.", "Densities of states are of both spins, and are converged to about 5%, except beside narrow peaks and in dips. Those at the Fermi level are averaged over about 0.1 eV, so beside a steep edge they take in its tail.", "The rest of the states lies in shells that aren't named, such as most elements' outer s, or in no orbital, as between the atoms. Most metals' empty p shells aren't projected on, so their neighbours' counts and shares take in part of that weight.", "The d shell of Sc is wide enough to take in part of the neighbours' states, so its weight in the filled states and at the Fermi level can be too high."], "structure": {"cell": {"a": 5.654, "c": 8.139}, "sites": [["Sc", "4c", 0, 0.5, 0], ["Rh", "2a", 0, 0, 0], ["Ga", "2b", 0, 0, 0.5], ["Ga", "8f", 0.25, 0.25, 0.25]], "relaxed_in": "r²SCAN", "starting_structure": "a calculated one from the Alexandria database"}, "values": {"filled_shells": {"Sc 3d": {"electrons_per_atom": 2.0, "centre_eV": -2.32, "lower_mark_eV": -6.2, "upper_mark_eV": -0.4}, "Rh 4d": {"electrons_per_atom": 8.4, "centre_eV": -2.44, "lower_mark_eV": -4.0, "upper_mark_eV": -0.9}, "Ga 4s": {"electrons_per_atom": 1.1, "centre_eV": -6.58, "lower_mark_eV": -9.9, "upper_mark_eV": -2.2}, "Ga 4p": {"electrons_per_atom": 2.1, "centre_eV": -3.69, "lower_mark_eV": -8.4, "upper_mark_eV": -0.9}}, "states_at_the_fermi_level_per_eV_per_atom": 0.45, "mean_states_per_eV_per_atom_in_ranges_from_the_fermi_level": {"−1.5 to 0 eV": 0.48, "−0.3 to 0 eV": 0.4, "0 to 0.3 eV": 0.45, "0 to 1.5 eV": 0.41}, "shares_at_the_fermi_level_percent": {"Sc 3d": 38, "Ga 4p": 27, "Rh 4d": 19, "Ga 4s": 10, "the rest": 6}, "states_at_the_fermi_level_per_eV_per_atom_of_its_element": {"Sc 3d": 0.68, "Rh 4d": 0.68, "Ga 4s": 0.074, "Ga 4p": 0.19}}, "ground_state": {"method": "r²SCAN", "program": "our DFT code", "energy_above_hull_meV_per_atom": 111, "magnetic_order": "none"}, "notes_on_the_results": {"notes": ["Within 1.5 eV of the Fermi level the density of states, per eV and atom and averaged over about 0.1 eV, is highest (0.69) at the lower end of that range. Within 1.5 eV of the Fermi level it is lowest (0.36) at +1.05 eV."]}, "run_times": {"this_property": ["Our DFT code, r²SCAN single point with density of states (8 atoms, 9×9×9 k-mesh, 16×16×16 k-mesh for the density of states): 17 s on 16 vCPUs (AMD EPYC)."]}}